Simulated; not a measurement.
{"material": "amorphous SiO₂/largely crystalline HfO₂ with an oxide layer of 75% U and 25% B", "family": "dipole layers between amorphous silica and largely crystalline hafnia", "design": {"dopant": "U", "codopant": "B", "share": 25}, "added_cations_1e14_per_cm2": {"B": 1.81, "U": 5.44}, "method": "Learned potentials made this structure. NEP89 quenched the two films, and PET-MAD relaxed them, and then, with every mass set to 25 u, melted the middle of the stack at 5000 K, held it at 3200 K for 4.5 ps, cooled it to 1400 K in 9 ps and then to 100 K, and relaxed it. r²SCAN at 500 eV (PAW, Γ point, dipole correction) then relaxed it for up to 12 steps, towards 0.12 eV/Å. Atoms tagged 0 stayed where the potentials put them, and those tagged 2 moved as one body. The undoped stacks' and crystalline oxides' values were calculated beforehand in the DFT code, with the same PAW files. A threshold shift is the vacuum step of a blank, which is the same stack with a layer of HfO₂, less this stack's.", "check_against_measurements": "This method missed its check: for six elements, differences between mean shifts were 0.32 V off, where 0.25 was allowed and predicting no change gives 0.44. That supports a large change's direction, and not its size. The other quantities are unchecked. No measured shift was compared for B. No measured shift was compared for U.", "limits": "There is no silicon channel, gate metal or fixed charge, and the layer was put at the interface by hand. The potentials have no explicit long-range electrostatics. PET-MAD's energies favour large dipoles more than r²SCAN's do, so it probably exaggerates differences between layers. The slab's free faces can set its gap. The melt's height is fixed by an assumed volume for each oxide, which the added thickness mostly repeats.", "note": "This is one small glass. Its step scatters from glass to glass by 0.6 to 1.2 V, depending on the layer, so only the mean of many is a prediction. A state's shares are as the DFT code divides it among the atoms, and another division would give other shares.", "zero_of_the_shifts": "The blank only adds HfO₂ to HfO₂, which should shift nothing, yet its vacuum step lies 0.26 ± 0.05 V from that of the stack with no layer, for an unknown cause. So the zero of these shifts is unsure by about that much, and those from the blank were mostly more negative than the measured ones.", "threshold_shift_of_all_cells_V": {"mean": -0.336, "standard_error": 0.064, "cells": 117, "mean_from_the_stack_with_no_layer": -0.076}, "r2SCAN": {"vacuum_step_hafnia_less_silica_eV": -1.108, "slab_gap_eV": 1.505, "highest_filled_state_shares": {"O": 0.95, "Si": 0.0, "Hf": 0.05, "U": 0.0, "B": 0.0}, "lowest_empty_state_shares": {"O": 0.08, "Si": 0.0, "Hf": 0.0, "U": 0.92, "B": 0.0}, "threshold_shift_V": -0.532, "largest_force_left_eV_per_angstrom": 0.942, "dopants": {"B": {"effective_coordination_number": 2.97, "oxygen_bond_angstrom": 1.382, "share_of_its_oxygens_on_Si": 0.0, "share_of_its_oxygens_on_Hf": 0.83}, "U": {"effective_coordination_number": 4.27, "oxygen_bond_angstrom": 2.005, "share_of_its_oxygens_on_Si": 0.23, "share_of_its_oxygens_on_Hf": 0.46}}, "Si_O_Si_bridges": 43, "oxygens_on_one_Si": 10, "O_O_bonds": 0}, "HSE06_on_that_structure": {"vacuum_step_hafnia_less_silica_eV": -1.169, "slab_gap_eV": 2.952}, "structure_from_the_learned_potentials": {"cell_angstrom": [10.5, 10.5, 30.0], "elements": "O O Si O Si O Si O O O O Si O Si O O Si O O O O O O Si O O O O Si O O O Si Si Si O O Si O O Si O Si O O Si Si O O Si O Si Si O Si Si O O O O O O O O O O O Si O O Si Si O O Hf Hf O O O Hf Hf O O O O Hf Hf O Hf O Hf Hf O O O O O O O Hf Hf O O O O O O O O O Hf Hf O O O Hf Hf O O Hf O Hf O O O O Hf O Hf Hf O Hf Hf O O O O O Hf O Hf O O O U O O O O O O U O O U O O O O U O O U O O B O O O B O O U", "tags": "00001100111011010101000000110000100001011011001110101111010001100100101011122122111212212221211121221111211112211212122221222111222112221212122111111111111111111111111111111", "positions_angstrom": [[2.664, 7.051, 7.422], [5.564, 3.476, 7.894], [6.219, 0.589, 6.924], [2.446, 10.055, 8.834], [4.515, 4.06, 11.803], [8.545, 1.025, 10.182], [6.163, 3.412, 6.393], [1.375, 8.033, 5.39], [1.816, 9.708, 15.586], [6.774, 6.908, 9.96], [7.73, 1.863, 15.491], [8.824, 4.387, 7.211], [5.335, 8.197, 11.728], [6.019, 1.581, 12.276], [7.292, 1.156, 8.036], [3.019, 3.911, 12.402], [5.41, 6.345, 5.9], [4.256, 7.484, 9.517], [6.736, 7.254, 5.59], [0.252, 10.364, 10.042], [0.376, 8.959, 7.641], [8.032, 5.595, 7.891], [9.531, 3.603, 8.452], [0.558, 3.048, 8.474], [3.46, 4.846, 8.472], [6.916, 9.828, 6.189], [4.514, 3.49, 10.312], [10.162, 1.301, 12.203], [0.179, 8.973, 6.043], [4.008, 6.889, 5.206], [3.392, 2.081, 8.494], [5.607, 4.732, 5.576], [2.143, 3.188, 13.533], [7.649, 8.38, 6.381], [3.836, 6.4, 8.349], [9.908, 4.815, 6.071], [5.872, 1.86, 5.927], [10.11, 1.229, 10.58], [5.21, 6.528, 7.498], [1.05, 8.013, 10.073], [0.512, 5.653, 13.382], [7.77, 8.082, 7.992], [5.676, 8.105, 10.149], [9.389, 6.712, 9.8], [9.162, 8.438, 5.744], [3.307, 0.58, 7.871], [8.027, 6.81, 8.957], [2.832, 6.59, 19.115], [0.635, 6.078, 11.813], [0.934, 4.253, 5.965], [7.103, 9.421, 14.173], [4.21, 3.451, 8.758], [7.088, 0.571, 9.63], [2.168, 8.954, 13.243], [1.03, 9.313, 9.104], [5.432, 6.868, 12.681], [0.987, 2.714, 5.344], [6.048, 1.3, 10.679], [1.383, 4.032, 7.495], [1.86, 5.415, 5.332], [4.829, 0.07, 7.62], [0.547, 2.513, 10.036], [8.281, 3.868, 12.7], [2.594, 0.757, 6.416], [7.766, 3.491, 6.412], [4.397, 8.951, 15.467], [0.278, 0.039, 5.536], [2.464, 6.873, 5.802], [6.417, 9.535, 9.695], [0.528, 1.597, 7.725], [10.375, 7.284, 10.984], [1.073, 1.298, 6.195], [10.16, 1.496, 14.783], [0.668, 3.969, 13.456], [8.93, 5.496, 20.621], [2.502, 8.746, 24.374], [1.032, 8.749, 22.98], [5.087, 0.656, 13.291], [9.002, 8.757, 22.773], [2.504, 1.744, 24.373], [1.05, 3.4, 19.612], [5.001, 7.03, 21.158], [4.303, 0.948, 16.475], [1.356, 10.498, 24.794], [5.112, 10.375, 21.138], [2.503, 5.242, 24.371], [10.42, 3.496, 23.258], [1.324, 7.814, 17.11], [7.757, 5.248, 24.358], [3.801, 6.995, 24.743], [5.166, 6.997, 23.268], [4.059, 1.578, 20.64], [3.8, 10.495, 24.749], [4.825, 3.471, 20.926], [2.131, 4.547, 20.76], [1.328, 1.329, 17.027], [9.003, 1.747, 22.776], [2.079, 1.563, 13.372], [1.035, 5.245, 22.975], [5.164, 10.496, 23.27], [3.874, 5.358, 20.649], [3.699, 6.512, 16.824], [0.793, 8.962, 19.408], [10.33, 5.195, 19.158], [3.748, 8.75, 22.788], [5.009, 5.57, 11.796], [9.938, 9.321, 14.336], [6.306, 8.23, 18.619], [2.706, 3.482, 15.001], [6.278, 8.748, 22.974], [5.167, 3.496, 23.267], [2.89, 2.659, 16.723], [9.84, 3.445, 21.073], [6.28, 1.745, 22.981], [8.136, 7.615, 15.884], [10.422, 6.997, 23.256], [6.24, 8.587, 20.511], [9.053, 7.0, 24.726], [6.61, 10.494, 24.792], [7.755, 8.748, 24.359], [9.006, 5.249, 22.773], [9.467, 8.765, 20.602], [1.356, 3.497, 24.794], [9.052, 10.499, 24.736], [3.752, 1.743, 22.787], [4.736, 5.412, 18.738], [8.501, 7.683, 13.894], [9.637, 3.361, 16.755], [7.758, 1.746, 24.364], [10.418, 10.499, 23.261], [3.8, 3.492, 24.743], [7.928, 8.547, 17.506], [8.893, 1.518, 20.535], [6.28, 5.248, 22.973], [6.611, 3.5, 24.789], [1.359, 6.994, 24.789], [10.429, 6.968, 21.103], [9.051, 3.498, 24.729], [0.794, 7.003, 18.831], [3.752, 5.243, 22.787], [1.445, 9.844, 17.633], [1.034, 1.748, 22.978], [6.612, 6.998, 24.787], [9.243, 7.68, 18.754], [0.911, 10.349, 13.741], [3.35, 10.059, 18.177], [6.814, 10.203, 16.78], [4.807, 1.367, 18.756], [7.47, 1.34, 12.937], [10.172, 0.101, 21.197], [7.278, 4.673, 17.214], [8.96, 2.618, 13.755], [7.319, 4.488, 19.943], [10.257, 1.759, 19.113], [6.251, 3.719, 18.373], [9.609, 6.014, 14.033], [5.516, 3.082, 12.606], [1.669, 6.358, 14.346], [6.923, 6.744, 13.217], [6.004, 0.162, 15.092], [7.863, 10.019, 20.274], [9.533, 8.124, 12.058], [9.328, 1.632, 17.121], [4.865, 3.369, 17.048], [7.82, 7.308, 20.894], [3.757, 6.204, 18.12], [2.101, 3.871, 17.992], [9.501, 10.181, 17.367], [2.259, 1.82, 20.102], [4.228, 0.537, 17.819], [4.316, 6.909, 13.849], [7.792, 1.992, 18.778], [2.965, 7.736, 15.152]]}, "structure_after_r2SCAN": {"cell_angstrom": [10.5, 10.5, 30.0], "elements": "O O Si O Si O Si O O O O Si O Si O O Si O O O O O O Si O O O O Si O O O Si Si Si O O Si O O Si O Si O O Si Si O O Si O Si Si O Si Si O O O O O O O O O O O Si O O Si Si O O Hf Hf O O O Hf Hf O O O O Hf Hf O Hf O Hf Hf O O O O O O O Hf Hf O O O O O O O O O Hf Hf O O O Hf Hf O O Hf O Hf O O O O Hf O Hf Hf O Hf Hf O O O O O Hf O Hf O O O U O O O O O O U O O U O O O O U O O U O O B O O O B O O U", "tags": "00001100111011010101000000110000100001011011001110101111010001100100101011122122111212212221211121221111211112211212122221222111222112221212122111111111111111111111111111111", "positions_angstrom": [[2.664, 7.051, 7.422], [5.564, 3.476, 7.894], [6.219, 0.589, 6.924], [2.446, 10.055, 8.834], [4.611, 4.157, 11.73], [8.625, 0.964, 10.14], [6.163, 3.412, 6.393], [1.375, 8.033, 5.39], [2.08, 10.156, 15.44], [6.811, 6.944, 9.962], [8.453, 2.876, 15.36], [8.824, 4.387, 7.211], [5.417, 8.237, 11.719], [6.089, 1.693, 12.27], [7.292, 1.156, 8.036], [3.09, 4.086, 12.237], [5.41, 6.345, 5.9], [4.278, 7.495, 9.515], [6.736, 7.254, 5.59], [0.326, 10.343, 10.117], [0.376, 8.959, 7.641], [8.032, 5.595, 7.891], [9.531, 3.603, 8.452], [0.558, 3.048, 8.474], [3.46, 4.846, 8.472], [6.916, 9.828, 6.189], [4.624, 3.509, 10.281], [10.191, 1.341, 12.202], [0.179, 8.973, 6.043], [4.008, 6.889, 5.206], [3.392, 2.081, 8.494], [5.607, 4.732, 5.576], [2.356, 3.333, 13.444], [7.649, 8.38, 6.381], [3.836, 6.4, 8.349], [9.908, 4.815, 6.071], [5.872, 1.86, 5.927], [10.162, 1.232, 10.57], [5.21, 6.528, 7.498], [1.094, 7.985, 10.024], [0.601, 5.718, 13.362], [7.77, 8.082, 7.992], [5.702, 8.13, 10.131], [9.421, 6.698, 9.783], [9.162, 8.438, 5.744], [3.307, 0.58, 7.871], [8.052, 6.808, 8.949], [3.482, 7.15, 18.892], [0.738, 6.1, 11.783], [0.934, 4.253, 5.965], [7.183, 9.357, 13.828], [4.21, 3.451, 8.758], [7.145, 0.584, 9.616], [2.256, 8.963, 13.3], [1.042, 9.312, 9.097], [5.527, 6.92, 12.676], [0.987, 2.714, 5.344], [6.217, 1.398, 10.699], [1.383, 4.032, 7.495], [1.86, 5.415, 5.332], [4.829, 0.07, 7.62], [0.587, 2.515, 10.03], [8.765, 3.708, 11.976], [2.594, 0.757, 6.416], [7.766, 3.491, 6.412], [4.607, 9.145, 15.305], [0.278, 0.039, 5.536], [2.464, 6.873, 5.802], [6.422, 9.58, 9.693], [0.528, 1.597, 7.725], [10.438, 7.259, 10.94], [1.073, 1.298, 6.195], [10.528, 1.746, 14.723], [0.87, 4.06, 13.469], [9.518, 6.068, 20.445], [3.164, 9.333, 24.172], [1.693, 9.336, 22.779], [5.107, 0.661, 13.101], [9.664, 9.344, 22.572], [3.165, 2.331, 24.172], [1.688, 3.995, 19.425], [5.653, 7.612, 20.936], [4.874, 1.313, 16.279], [2.018, 11.084, 24.593], [5.764, 10.972, 20.93], [3.164, 5.829, 24.17], [11.081, 4.082, 23.056], [1.899, 8.257, 16.969], [8.418, 5.835, 24.156], [4.462, 7.582, 24.542], [5.827, 7.584, 23.066], [4.679, 2.155, 20.468], [4.461, 11.082, 24.547], [5.479, 4.039, 20.658], [2.755, 5.213, 20.521], [2.024, 1.804, 16.97], [9.664, 2.334, 22.574], [2.278, 1.722, 13.23], [1.696, 5.832, 22.773], [5.825, 11.083, 23.069], [4.54, 5.951, 20.433], [4.057, 6.754, 16.547], [1.438, 9.506, 19.248], [10.915, 5.748, 18.969], [4.41, 9.337, 22.586], [5.173, 5.634, 11.755], [10.108, 9.493, 14.211], [6.968, 8.904, 18.42], [3.121, 3.694, 14.803], [6.94, 9.335, 22.773], [5.828, 4.083, 23.066], [3.576, 3.149, 16.567], [10.494, 4.029, 20.886], [6.942, 2.332, 22.78], [8.582, 7.909, 15.8], [11.083, 7.584, 23.055], [6.874, 9.199, 20.327], [9.715, 7.587, 24.524], [7.272, 11.082, 24.591], [8.417, 9.335, 24.158], [9.668, 5.836, 22.571], [10.087, 9.355, 20.412], [2.017, 4.084, 24.593], [9.713, 11.086, 24.535], [4.414, 2.33, 22.586], [5.339, 5.908, 18.47], [8.63, 7.711, 13.83], [10.607, 3.907, 16.719], [8.419, 2.332, 24.162], [11.079, 11.086, 23.059], [4.462, 4.079, 24.542], [8.559, 9.09, 17.273], [9.535, 2.097, 20.382], [6.942, 5.835, 22.772], [7.273, 4.087, 24.587], [2.02, 7.581, 24.588], [11.07, 7.54, 20.881], [9.712, 4.085, 24.527], [1.411, 7.498, 18.772], [4.414, 5.83, 22.586], [2.094, 10.33, 17.513], [1.696, 2.335, 22.777], [7.274, 7.586, 24.586], [9.882, 8.268, 18.554], [1.042, 10.586, 13.689], [4.006, 10.483, 18.053], [7.44, 10.597, 16.235], [5.333, 1.932, 18.523], [7.409, 1.55, 13.224], [10.831, 0.682, 20.993], [7.945, 5.088, 17.025], [9.118, 2.978, 13.586], [7.918, 5.076, 19.726], [10.917, 2.334, 18.97], [6.871, 4.213, 18.186], [9.587, 5.869, 13.878], [5.559, 3.181, 12.593], [1.633, 6.5, 14.365], [6.968, 6.778, 13.327], [6.162, 0.151, 14.794], [8.496, 10.627, 20.14], [9.615, 8.105, 12.033], [10.126, 2.21, 16.981], [5.54, 3.861, 16.764], [8.456, 7.897, 20.694], [4.292, 6.625, 17.87], [2.785, 4.382, 17.808], [10.092, 10.757, 17.228], [2.879, 2.426, 19.968], [4.821, 0.991, 17.649], [4.323, 7.002, 13.762], [8.442, 2.551, 18.589], [3.03, 7.928, 15.037]]}, "run_times": ["melt and quench of 2 cells with the learned potential PET-MAD, 64 runs (173 atoms): 2,401 to 6,276 s each on 4 vCPUs (AMD EPYC, Intel Xeon).", "r²SCAN relaxation, 126 runs (173 atoms): 574 to 7,458 s each on 16 vCPUs (AMD EPYC, Intel Xeon).", "HSE06 single point, 4 runs (173 atoms): 693 to 2,666 s each on 16 vCPUs (AMD EPYC, Intel Xeon)."]}